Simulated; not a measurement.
{"series": "Core levels of the products of the adsorption of HCOOH on bare silicides and aluminides", "what_changes": "the compound", "about": "These values are gathered from the members' own records, and the series may have further members that aren't given here. A pair of members is compared in the methods that have both. The methods disagree on it if two put it in opposite orders, each by more than any stated margin, and it's otherwise too close to tell if one is within that margin. Signs are counted likewise. A percentage is null where the mean size is within the margin. Agreement between methods doesn't show that they're right.", "quantities": [{"quantity": "O 1s binding energy from the Fermi level, in eV", "methods_and_checks": ["Plane-wave PAW DFT in VASP 6.6.1, as the difference of total energies with and without a core hole, corrected on a surface for the hole's periodic images. Each functional takes the same structure, which r²SCAN+rVV10 in our DFT code relaxed, mostly from a learned potential's proposal. Each element's binding energies are tied to one measured line, so the functionals' agreement on their size shows little, and it's their changes between members that test them. The runs have a frozen core, and on our test molecules r²SCAN's 2p shifts of Al, Si, P and S were on average 6 to 7% larger than all-electron PySCF's, by up to 0.6 eV, and some metals' were off by as large a share or more. A small shift whose initial- and final-state parts nearly cancel can be off by a larger one. A member with unlike atoms of an element gives the sort that its note names. Unless the quantity names an element, that atom can be of another element from one member to the next, as the one that binds comes first. Outside metals each face has its own zero, its vacuum level, so a change of binding energy between faces includes that of their potentials, and spectra wouldn't show it as it stands. Members can differ in their site and coverage, and their own records have the known errors."], "members": [{"member": "bare CoSi₂(111), ending in a Si–Co–Si trilayer", "note": "1s of O in CHO, bonded to C, and to Si of the surface; its sort is unchecked against measurements", "r²SCAN": 531.72, "RPBE": 531.71, "PBEsol": 531.84}, {"member": "bare RuAl(110)", "note": "1s of O in CHO2, bonded to C, and to Al and Ru of the surface; its sort is unchecked against measurements", "r²SCAN": 531.3, "RPBE": 531.3, "PBEsol": 531.46}], "agreement": {"margin": 0.1, "all methods": {"on_each_member's_sign": {"agree": 2, "disagree": 0}, "on_each_pair's_order": {"agree": 1, "disagree": 0}}, "RPBE against r²SCAN": {"on_each_member's_sign": {"agree": 2, "disagree": 0}, "on_each_pair's_order": {"agree": 1, "disagree": 0}, "mean_difference": -0.005, "mean_absolute_difference_as_percent_of_the_mean_size": 0.0, "mean_absolute_difference_in_changes_between_members_as_percent_of_their_mean_size": 2.4}, "PBEsol against r²SCAN": {"on_each_member's_sign": {"agree": 2, "disagree": 0}, "on_each_pair's_order": {"agree": 1, "disagree": 0}, "mean_difference": 0.14, "mean_absolute_difference_as_percent_of_the_mean_size": 0.0, "mean_absolute_difference_in_changes_between_members_as_percent_of_their_mean_size": 9.5}}}, {"quantity": "shift from free HCOOH's O bonded to C, in eV", "methods_and_checks": ["Plane-wave PAW DFT in VASP 6.6.1, as the difference of total energies with and without a core hole, corrected on a surface for the hole's periodic images. Each functional takes the same structure, which r²SCAN+rVV10 in our DFT code relaxed, mostly from a learned potential's proposal. Each element's binding energies are tied to one measured line, so the functionals' agreement on their size shows little, and it's their changes between members that test them. The runs have a frozen core, and on our test molecules r²SCAN's 2p shifts of Al, Si, P and S were on average 6 to 7% larger than all-electron PySCF's, by up to 0.6 eV, and some metals' were off by as large a share or more. A small shift whose initial- and final-state parts nearly cancel can be off by a larger one. A member with unlike atoms of an element gives the sort that its note names. Unless the quantity names an element, that atom can be of another element from one member to the next, as the one that binds comes first. Outside metals each face has its own zero, its vacuum level, so a change of binding energy between faces includes that of their potentials, and spectra wouldn't show it as it stands. Members can differ in their site and coverage, and their own records have the known errors."], "members": [{"member": "bare CoSi₂(111), ending in a Si–Co–Si trilayer", "note": "1s of O in CHO, bonded to C, and to Si of the surface; counted from free HCOOH's O bonded to C; its sort is unchecked against measurements", "r²SCAN": -1.87, "RPBE": -2.03, "PBEsol": -1.93}, {"member": "bare RuAl(110)", "note": "1s of O in CHO2, bonded to C, and to Al and Ru of the surface; counted from free HCOOH's O bonded to C; its sort is unchecked against measurements", "r²SCAN": -2.83, "RPBE": -2.91, "PBEsol": -2.71}], "agreement": {"margin": 0.1, "all methods": {"on_each_member's_sign": {"agree": 2, "disagree": 0}, "on_each_pair's_order": {"agree": 1, "disagree": 0}}, "RPBE against r²SCAN": {"on_each_member's_sign": {"agree": 2, "disagree": 0}, "on_each_pair's_order": {"agree": 1, "disagree": 0}, "mean_difference": -0.12, "mean_absolute_difference_as_percent_of_the_mean_size": 5.1, "mean_absolute_difference_in_changes_between_members_as_percent_of_their_mean_size": 8.3}, "PBEsol against r²SCAN": {"on_each_member's_sign": {"agree": 2, "disagree": 0}, "on_each_pair's_order": {"agree": 1, "disagree": 0}, "mean_difference": 0.03, "mean_absolute_difference_as_percent_of_the_mean_size": 3.8, "mean_absolute_difference_in_changes_between_members_as_percent_of_their_mean_size": 18.7}}}, {"quantity": "C 1s binding energy from the Fermi level, in eV", "methods_and_checks": ["Plane-wave PAW DFT in VASP 6.6.1, as the difference of total energies with and without a core hole, corrected on a surface for the hole's periodic images. Each functional takes the same structure, which r²SCAN+rVV10 in our DFT code relaxed, mostly from a learned potential's proposal. Each element's binding energies are tied to one measured line, so the functionals' agreement on their size shows little, and it's their changes between members that test them. The runs have a frozen core, and on our test molecules r²SCAN's 2p shifts of Al, Si, P and S were on average 6 to 7% larger than all-electron PySCF's, by up to 0.6 eV, and some metals' were off by as large a share or more. A small shift whose initial- and final-state parts nearly cancel can be off by a larger one. A member with unlike atoms of an element gives the sort that its note names. Unless the quantity names an element, that atom can be of another element from one member to the next, as the one that binds comes first. Outside metals each face has its own zero, its vacuum level, so a change of binding energy between faces includes that of their potentials, and spectra wouldn't show it as it stands. Members can differ in their site and coverage, and their own records have the known errors."], "members": [{"member": "bare CoSi₂(111), ending in a Si–Co–Si trilayer", "note": "1s of C in CHO, bonded to H and O, and to Co of the surface; its sort is unchecked against measurements", "r²SCAN": 284.86, "RPBE": 284.81, "PBEsol": 284.97}, {"member": "bare RuAl(110)", "note": "1s of C in CHO2, bonded to 2 O, and to 2 Ru of the surface; its sort is unchecked against measurements", "r²SCAN": 286.57, "RPBE": 286.51, "PBEsol": 286.69}], "agreement": {"margin": 0.1, "all methods": {"on_each_member's_sign": {"agree": 2, "disagree": 0}, "on_each_pair's_order": {"agree": 1, "disagree": 0}}, "RPBE against r²SCAN": {"on_each_member's_sign": {"agree": 2, "disagree": 0}, "on_each_pair's_order": {"agree": 1, "disagree": 0}, "mean_difference": -0.055, "mean_absolute_difference_as_percent_of_the_mean_size": 0.0, "mean_absolute_difference_in_changes_between_members_as_percent_of_their_mean_size": 0.6}, "PBEsol against r²SCAN": {"on_each_member's_sign": {"agree": 2, "disagree": 0}, "on_each_pair's_order": {"agree": 1, "disagree": 0}, "mean_difference": 0.115, "mean_absolute_difference_as_percent_of_the_mean_size": 0.0, "mean_absolute_difference_in_changes_between_members_as_percent_of_their_mean_size": 0.6}}}, {"quantity": "shift from free HCOOH's C bonded to H and 2 O, in eV", "methods_and_checks": ["Plane-wave PAW DFT in VASP 6.6.1, as the difference of total energies with and without a core hole, corrected on a surface for the hole's periodic images. Each functional takes the same structure, which r²SCAN+rVV10 in our DFT code relaxed, mostly from a learned potential's proposal. Each element's binding energies are tied to one measured line, so the functionals' agreement on their size shows little, and it's their changes between members that test them. The runs have a frozen core, and on our test molecules r²SCAN's 2p shifts of Al, Si, P and S were on average 6 to 7% larger than all-electron PySCF's, by up to 0.6 eV, and some metals' were off by as large a share or more. A small shift whose initial- and final-state parts nearly cancel can be off by a larger one. A member with unlike atoms of an element gives the sort that its note names. Unless the quantity names an element, that atom can be of another element from one member to the next, as the one that binds comes first. Outside metals each face has its own zero, its vacuum level, so a change of binding energy between faces includes that of their potentials, and spectra wouldn't show it as it stands. Members can differ in their site and coverage, and their own records have the known errors."], "members": [{"member": "bare CoSi₂(111), ending in a Si–Co–Si trilayer", "note": "1s of C in CHO, bonded to H and O, and to Co of the surface; counted from free HCOOH's C bonded to H and 2 O; its sort is unchecked against measurements", "r²SCAN": -5.57, "RPBE": -5.56, "PBEsol": -5.42}, {"member": "bare RuAl(110)", "note": "1s of C in CHO2, bonded to 2 O, and to 2 Ru of the surface; counted from free HCOOH's C bonded to H and 2 O; its sort is unchecked against measurements", "r²SCAN": -4.41, "RPBE": -4.34, "PBEsol": -4.1}], "agreement": {"margin": 0.1, "all methods": {"on_each_member's_sign": {"agree": 2, "disagree": 0}, "on_each_pair's_order": {"agree": 1, "disagree": 0}}, "RPBE against r²SCAN": {"on_each_member's_sign": {"agree": 2, "disagree": 0}, "on_each_pair's_order": {"agree": 1, "disagree": 0}, "mean_difference": 0.04, "mean_absolute_difference_as_percent_of_the_mean_size": 0.8, "mean_absolute_difference_in_changes_between_members_as_percent_of_their_mean_size": 5.2}, "PBEsol against r²SCAN": {"on_each_member's_sign": {"agree": 2, "disagree": 0}, "on_each_pair's_order": {"agree": 1, "disagree": 0}, "mean_difference": 0.23, "mean_absolute_difference_as_percent_of_the_mean_size": 4.6, "mean_absolute_difference_in_changes_between_members_as_percent_of_their_mean_size": 13.8}}}, {"quantity": "shift from free HCOOH's O bonded to H and C, in eV", "methods_and_checks": ["Plane-wave PAW DFT in VASP 6.6.1, as the difference of total energies with and without a core hole, corrected on a surface for the hole's periodic images. Each functional takes the same structure, which r²SCAN+rVV10 in our DFT code relaxed, mostly from a learned potential's proposal. Each element's binding energies are tied to one measured line, so the functionals' agreement on their size shows little, and it's their changes between members that test them. The runs have a frozen core, and on our test molecules r²SCAN's 2p shifts of Al, Si, P and S were on average 6 to 7% larger than all-electron PySCF's, by up to 0.6 eV, and some metals' were off by as large a share or more. A small shift whose initial- and final-state parts nearly cancel can be off by a larger one. A member with unlike atoms of an element gives the sort that its note names. Unless the quantity names an element, that atom can be of another element from one member to the next, as the one that binds comes first. Outside metals each face has its own zero, its vacuum level, so a change of binding energy between faces includes that of their potentials, and spectra wouldn't show it as it stands. Members can differ in their site and coverage, and their own records have the known errors."], "members": [{"member": "bare CoSi₂(111), ending in a Si–Co–Si trilayer", "note": "1s of O in OH, bonded to H, and to Si of the surface; counted from free HCOOH's O bonded to H and C; its sort is unchecked against measurements", "r²SCAN": -4.21, "RPBE": -4.34, "PBEsol": -4.24}, {"member": "bare RuAl(110)", "note": "1s of O in CHO2, bonded to H and C; counted from free HCOOH's O bonded to H and C; its sort is unchecked against measurements", "r²SCAN": -3.23, "RPBE": -3.3, "PBEsol": -3.17}], "agreement": {"margin": 0.1, "all methods": {"on_each_member's_sign": {"agree": 2, "disagree": 0}, "on_each_pair's_order": {"agree": 1, "disagree": 0}}, "RPBE against r²SCAN": {"on_each_member's_sign": {"agree": 2, "disagree": 0}, "on_each_pair's_order": {"agree": 1, "disagree": 0}, "mean_difference": -0.1, "mean_absolute_difference_as_percent_of_the_mean_size": 2.7, "mean_absolute_difference_in_changes_between_members_as_percent_of_their_mean_size": 6.1}, "PBEsol against r²SCAN": {"on_each_member's_sign": {"agree": 2, "disagree": 0}, "on_each_pair's_order": {"agree": 1, "disagree": 0}, "mean_difference": 0.015, "mean_absolute_difference_as_percent_of_the_mean_size": 1.2, "mean_absolute_difference_in_changes_between_members_as_percent_of_their_mean_size": 9.2}}}, {"quantity": "shift from the substrate's own line, of a surface atom that the species has changed, in eV", "methods_and_checks": ["Plane-wave PAW DFT in VASP 6.6.1, as the difference of total energies with and without a core hole, corrected on a surface for the hole's periodic images. Each functional takes the same structure, which r²SCAN+rVV10 in our DFT code relaxed, mostly from a learned potential's proposal. Each element's binding energies are tied to one measured line, so the functionals' agreement on their size shows little, and it's their changes between members that test them. The runs have a frozen core, and on our test molecules r²SCAN's 2p shifts of Al, Si, P and S were on average 6 to 7% larger than all-electron PySCF's, by up to 0.6 eV, and some metals' were off by as large a share or more. A small shift whose initial- and final-state parts nearly cancel can be off by a larger one. A member with unlike atoms of an element gives the sort that its note names. Unless the quantity names an element, that atom can be of another element from one member to the next, as the one that binds comes first. Outside metals each face has its own zero, its vacuum level, so a change of binding energy between faces includes that of their potentials, and spectra wouldn't show it as it stands. Members can differ in their site and coverage, and their own records have the known errors."], "members": [{"member": "bare CoSi₂(111), ending in a Si–Co–Si trilayer", "note": "2p3/2 of surface Co bonded to 7 Si, and to C of the species; its sort is unchecked against measurements", "r²SCAN": 0.43, "RPBE": 0.39, "PBEsol": 0.39}, {"member": "bare RuAl(110)", "note": "3d5/2 of surface Ru bonded to H, 6 Al and 4 Ru, and to C of the species; its sort is unchecked against measurements", "r²SCAN": 0.51, "RPBE": 0.47, "PBEsol": 0.44}], "agreement": {"margin": 0.1, "all methods": {"on_each_member's_sign": {"agree": 2, "disagree": 0}, "on_each_pair's_order": {"agree": 0, "disagree": 0, "too_close_to_tell": 1}}, "RPBE against r²SCAN": {"on_each_member's_sign": {"agree": 2, "disagree": 0}, "on_each_pair's_order": {"agree": 0, "disagree": 0, "too_close_to_tell": 1}, "mean_difference": -0.04, "mean_absolute_difference_as_percent_of_the_mean_size": 8.5, "mean_absolute_difference_in_changes_between_members_as_percent_of_their_mean_size": null}, "PBEsol against r²SCAN": {"on_each_member's_sign": {"agree": 2, "disagree": 0}, "on_each_pair's_order": {"agree": 0, "disagree": 0, "too_close_to_tell": 1}, "mean_difference": -0.055, "mean_absolute_difference_as_percent_of_the_mean_size": 11.7, "mean_absolute_difference_in_changes_between_members_as_percent_of_their_mean_size": null}}}]}